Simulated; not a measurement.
{"formula": "Cu2PdSnS4", "space_group": "I-42m", "property": "optical response and colour of a metal", "method": {"name": "r²SCAN", "program": "dft", "known_error": "In our tests on 21 metals, its reflectance near 633 nm missed the measured one by 4 percentage points in the median, but by 19 to 28 in copper, TiN and AuAl₂, and in an earlier test by 38 in VN."}, "notes": ["The spectrum is that of independent particles, without local fields or spin–orbit coupling. The free electrons' damping isn't calculated, but taken as 0.1 eV. The transitions between bands are smeared by 0.1 eV, and their lifetimes, which would smooth peaks and dips, are left out.", "A reflectance is a flat surface's at normal incidence, and the colour is that of its mirror reflection in daylight. They and ε are means over polarisations. The film is free-standing and has that mean ε, and the sunlight is AM1.5G. The sphere is far smaller than the wavelength, and a value for a range is a mean over photon energy.", "r²SCAN puts the filled d bands of Cu too high, so any transitions from them begin too low, in a true metal by some tenths of an eV. These are the figures of the magnetic order that is given, and can change much with that order. The plasma energy and colour can be far off if the moments are false.", "The lowest plasmon is taken as the first energy at which ε₁ rises through zero with an ε₂ under 2, or under 5 if that zero is sharp. The strongest peak of energy loss can lie far higher."], "caution": "The crystal's structure or ground state is in some doubt; see the notes after the results.", "values": {"unscreened_plasma_energy_of_free_electrons_eV": 3.12, "least_unscreened_plasma_energy_over_polarisations_eV": 3.0, "polarisation_of_plasmon_and_onset": "along c", "lowest_plasmon_eV": 1.3, "interband_onset_eV": null, "width_of_clear_window_above_plasmon_eV": 0.0, "reflectance_percent": {"450 nm": 20, "550 nm": 19, "633 nm": 28, "650 nm": 29}, "permittivity_at_633_nm": {"ε1": 1.1, "ε2": 5.4}, "interband_ε2": {"0.5 eV": 36, "0.75 eV": 14, "1 eV": 7.7, "1.25 eV": 4.5, "1.5 eV": 5.6, "2 eV": 4.9, "3 eV": 4.1, "5 eV": 6.9}, "colour_CIELAB": {"L*": 53, "a*": 10, "b*": 1, "C*": 10}, "sunlight_absorbed_by_an_opaque_piece_percent": 62, "daylight_through_a_10_nm_film_percent": 66, "width_of_hyperbolic_range_eV": 0.0, "absorption_of_a_small_sphere_in_water_um2_per_um3": {"400 to 700 nm": 18, "700 to 1350 nm": 17}, "mean_interband_ε2_from_800_to_2500_nm": 11}, "structure": {"cell": {"a": 5.408, "c": 10.856}, "sites": [["Cu", "4d", 0, 0.5, 0.25], ["Pd", "2a", 0, 0, 0], ["Sn", "2b", 0, 0, 0.5], ["S", "8i", 0.2433, 0.2433, 0.1365]], "relaxed_in": "r²SCAN", "starting_structure": "a calculated one from the Alexandria database"}, "ground_state": {"method": "r²SCAN", "program": "dft", "energy_above_hull_meV_per_atom": 120, "magnetic_order": "ferromagnetic", "kind_of_order_is_decided_in_this_method": false}, "notes_on_the_results": {"notes": ["The free electrons' plasma energy is 3.12 eV (3.0 across c and 3.4 along c). The plasmon is given for light polarised along c, where the crystal conducts best. With the transitions between bands, the lowest plasmon lies at 1.30 eV, where that polarisation's ε₁ rises through zero and ε₂, with the free electrons' part, is 3.5. With such a loss a zero counts only if its width is under a fifth of its energy, and this one's width is 0.23 eV, which depends on the assumed damping. By axis, the lowest plasmons are: none under 8 eV (a zero at 1.57 eV is too damped) across c and 1.30 eV along c.", "Up to 8 eV, the mean ε₂ of the transitions between bands has local peaks of 5.9 at 1.8 eV, 7.4 at 4.7 eV and 7.4 at 5.8 eV. For light polarised along c, the ε₂ of the transitions between bands is already over 1 at 0.3 eV, the lowest energy that is looked at, so no onset is given. It is over 1 at the plasmon, so no clear window, in which it would stay under 1, opens there.", "At 633 nm, depending on the polarisation, it reflects 26% across c and 33% along c, a contrast of 7 points.", "Between 0.5 and 5 eV, a small sphere of it in water absorbs with its most prominent peak at 1.20 eV, where its cross-section for each volume is 29 μm² per μm³ and ε is −3.4 + 3.3i for the polarisation that absorbs most. By 5 eV that cross-section has risen further, to 39. The sphere's plasmon needs ε₁ near −3.5 and a small ε₂.", "From 1.31 eV to 1.56 eV, ε₁ is negative for one polarisation and positive for another, and that is the widest of several such stretches. But to count as hyperbolic it has to be larger in size than ε₂ in both, and no such range is 0.05 eV wide. Within that stretch it comes nearest at 1.33 eV, where ε is −1.3 + 6.6i across c and 0.85 + 3.8i along c.", "The remaining notes are on the crystal's structure and ground state.", "DFT often gives a metal weak moments that the real one lacks, so this one's may not be real."]}, "run_times": {"this_property": ["r²SCAN single point with independent-particle optics (8 atoms, 600 k-points, 100 bands, k·p interpolation between the k-points, spin-polarised): 4.4 min on 4 vCPUs (Intel Xeon)."]}}